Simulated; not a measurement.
{"formula": "CaY3Ru", "space_group": "P2_1/m", "property": "orbital make-up of the electronic states", "method": {"name": "r²SCAN, with Löwdin's projections of the states", "program": "our DFT code", "known_error": "In our tests on 61 crystals, our DFT code and VASP agreed within 0.05 eV on a centre and 1 point on a share nine times in ten, but another choice of orbitals often changes a share by 10 to 60% of itself, and typically moves a centre by 0.1 eV, or by 0.3 for an early metal's d and 0.7 for a metal's p."}, "notes": ["Our DFT code projects the states on free atoms' orbitals, made orthogonal by Löwdin's method, and our own script averages over energy, so counts and shares are approximate.", "A shell's centre is the mean energy of the middle 80% of its filled states, over all its element's atoms, and its marks are the means around their 10% and 90% points. Its count includes its share of the bonds, so a formally empty shell has one too.", "Energies are from the Fermi level, and states are counted down to −12 eV, or −17 for Y 4d. A shell may have gaps between its marks, so its centre is a mean and needn't be a level. Weight in a distant band can pull a mark far out, and the centre too.", "Densities of states are of both spins, and are converged to about 5%, except beside narrow peaks and in dips. Those at the Fermi level are averaged over about 0.1 eV, so beside a steep edge they take in its tail.", "The rest of the states lies in shells that aren't named, such as most elements' outer s, or in no orbital, as between the atoms. Most metals' empty p shells aren't projected on, so their neighbours' counts and shares take in part of that weight.", "The empty d shell of Ca is projected on for the shares, and not for the counts.", "The d shells of Ca and Y are wide enough to take in part of the neighbours' states, so their weight in the filled states and at the Fermi level can be too high."], "caution": "The crystal's structure or ground state is in some doubt; see the notes after the results.", "values": {"filled_shells": {"Y 4d": {"electrons_per_atom": 2.0, "centre_eV": -1.43, "lower_mark_eV": -2.6, "upper_mark_eV": -0.2}, "Ru 4d": {"electrons_per_atom": 7.6, "centre_eV": -1.97, "lower_mark_eV": -2.6, "upper_mark_eV": -1.1}}, "states_at_the_fermi_level_per_eV_per_atom": 1.01, "mean_states_per_eV_per_atom_in_ranges_from_the_fermi_level": {"−1.5 to 0 eV": 0.8, "−0.3 to 0 eV": 0.87, "0 to 0.3 eV": 0.98, "0 to 1.5 eV": 1.11}, "shares_at_the_fermi_level_percent": {"Y 4d": 60, "Ca 3d": 14, "Ru 4d": 7, "the rest": 19}, "states_at_the_fermi_level_per_eV_per_atom_of_its_element": {"Ca 3d": 0.72, "Y 4d": 1.01, "Ru 4d": 0.36}}, "structure": {"cell": {"a": 9.043, "b": 3.727, "c": 9.25, "beta": 104.97}, "sites": [["Ca", "2e", 0.0243, 0.25, 0.1849], ["Y", "2e", 0.1981, 0.25, 0.5826], ["Y", "2e", 0.3394, 0.25, 0.9756], ["Y", "2e", 0.5964, 0.25, 0.6687], ["Ru", "2e", 0.5957, 0.25, 0.2384]], "relaxed_in": "r²SCAN", "starting_structure": "a calculated one from the Open Quantum Materials Database"}, "ground_state": {"method": "r²SCAN", "program": "our DFT code", "energy_above_hull_meV_per_atom": 64, "magnetic_order": "ferromagnetic", "kind_of_order_is_decided_in_this_method": false}, "notes_on_the_results": {"notes": ["Within 1.5 eV of the Fermi level the density of states, per eV and atom and averaged over about 0.1 eV, is highest (1.36) at +0.65 eV. Within 1.5 eV of the Fermi level it is lowest (0.60) at −1.10 eV.", "The remaining notes are on the crystal's structure and ground state.", "The magnetic order is undecided, since a rougher run with opposed spins, which are slight within the atomic spheres, ended near or below parallel spins and wasn't followed up. DFT often gives a metal weak moments that the real one lacks, so this one's may not be real."]}, "run_times": {"this_property": ["Our DFT code, r²SCAN single point with density of states, 2 runs (10 atoms, 160 k-points, 1,152-point k-mesh for the density of states, spin-polarised): 99 s to 2.6 min each on 16 vCPUs (AMD EPYC).", "Of these, the runs added for the analysis of the shells (methods run: r²SCAN) used 42 vCPU-minutes.", "Of these, the runs added for the analysis of the Fermi level (methods run: r²SCAN) used 26 vCPU-minutes.", "A calculation may also rest on runs that weren't added for it."]}}